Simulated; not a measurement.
{"formula": "SiC", "space_group": "F-43m", "property": "point defect", "of": {"defect": "H on C's site"}, "method": {"name": "DD-RSH-CAM supercell at one k-point, with the atoms relaxed from where r²SCAN left them after a search in PBEsol, and corrected for its size, with r²SCAN's changes of energy in a larger supercell of 144 atoms", "program": "VASP 6.6.1, with our DFT code for the band gap and the permittivities, and pydefect 0.10.1 for the correction", "known_error": "This sort of defect wasn't checked systematically, but donors' levels deeper than 0.1 eV were 0.4 eV from measured ones on average, and anion vacancies' 0.2 eV; those tests had no larger supercell and no relaxation in the hybrid. This method failed a later check on impurities of many sorts, though it would have passed without the cases in Ge. It missed 6 of 24 measured levels, and we allowed at most a fifth. With each missed one put at a band edge, it was off by 19% of the gap on average, and a guess of mid-gap by 28%. That leaves out 82 more, which it hadn't settled or hadn't been run for. Of the 17 in hosts other than Ge it missed 3, and was off by 14%, against that guess's 25%."}, "notes": ["VASP then relaxed the perfect cell and five of the defect's structures in DD-RSH-CAM, on the same lattice. The perfect cell's atoms hardly moved. The valence-band top is the perfect cell's highest level, moved by r²SCAN's step from its k-point to the true top, and the gap of 2.5 eV is DD-RSH-CAM's by our DFT code. DD-RSH-CAM's share of exact exchange falls from 100% at short range to 15% at long range, which is the inverse of the crystal's electronic permittivity, and is half way between at 0.3 Å.", "Only the nearest neighbours are listed, so longer bonds may be left out.", "The remaining notes are on the crystal's structure and ground state.", "The gap in r²SCAN is typically 20 to 30% too narrow, by our tests."], "caution": "Some of these results are doubtful; see the notes after them.", "structure": {"cell": {"a": 4.356}, "sites": [["Si", "4a", 0, 0, 0], ["C", "4c", 0.25, 0.25, 0.25]], "relaxed_in": "r²SCAN", "starting_structure": "a measured one from the Crystallography Open Database"}, "values": {"host_band_gap_eV": 2.46, "stable_charges": [3, 1, 0], "further_charges_may_be_stable": true, "transition_levels": [{"charges": "+3/+1", "above_valence_band_eV": 1.05, "below_conduction_band_eV": 1.41}, {"charges": "+1/0", "above_valence_band_eV": 2.19, "below_conduction_band_eV": 0.26}]}, "ground_state": {"method": "r²SCAN", "program": "our DFT code", "energy_above_hull_meV_per_atom": 0, "magnetic_order": "none"}, "notes_on_the_results": {"notes": ["Charges from +3 to −1 were calculated, in a supercell of 72 atoms whose images lie 9.7 Å apart. There, at one mean-value k-point, away from Γ, VASP relaxed 19 defect structures with PBEsol, and then, with r²SCAN, the best at each charge that the defect held. A relaxation stops, often at its first step in the second functional, once it is predicted to gain under 4 meV more in the first or 8 meV in the second, and that gain is counted. One that runs out of steps may have up to 50 meV left. The size correction (after Kumagai and Oba) uses a static permittivity of 9.8.", "With r²SCAN, VASP also relaxed the states that are stable or nearly so in a larger supercell, of 144 atoms whose images lie 12.7 Å apart, and corrected them likewise. That changed their energies by −0.14 eV at +3, −0.07 eV at +2, −0.03 eV at +1 and −0.04 eV at 0. DD-RSH-CAM wasn't run in that cell, and its energies at those charges are given the same changes.", "As the Fermi level rises through the gap, the defect's charge goes from +3 to +1, then 0. (+3/+1) lies 1.05 eV above the valence-band top and 1.41 eV below the conduction-band bottom. It takes more than one electron at once, but there the charge +2 lies 0.05 eV higher, so near that a negative U isn't shown. (+1/0) lies 2.19 eV above the valence-band top and 0.26 eV below the conduction-band bottom. No negative state was found to be stable in the gap (though the crossing (0/−1) lies only 0.39 eV inside the conduction band).", "Counting from the valence-band top, the study from r²SCAN's energies, in HSE06's gap of 2.2 eV, has (+3/+1) at 0.95 eV; (+1/0) at 2.09 eV. That puts (+3/+1) 1.28 eV and (+1/0) 0.14 eV below HSE06's conduction-band bottom.", "At a charge of +3, it has 4 Si at 1.95 to 2.31 Å, where C had 4 Si at 1.89 Å. At a charge of +1, it has 2 Si at 1.61 to 1.68 Å, where C had 4 Si at 1.89 Å (of which 2 Si are now 2.68 Å away), and lies 1.0 Å off the site. At a charge of 0, with one unpaired electron and 57% of the atoms' spin on two Si, it has 2 Si at 1.61 to 1.66 Å, where C had 4 Si at 1.89 Å (of which 2 Si are now 2.53 Å away), and lies 0.9 Å off the site.", "The defect's own relaxation in DD-RSH-CAM gained 0.00 eV at +3, 0.01 eV at +2, 0.01 eV at +1, 0.01 eV at 0 and 0.00 eV at −1.", "The following capture's numbers are only for information, and aren't settled, since one of its two states isn't counted as stable. At a charge of +3 the defect can capture an electron from the conduction-band bottom, which frees 1.35 eV. Its luminescence isn't settled, since a carrier has a wide orbital, which in so small a cell gains too much by exchange with itself, so these numbers are only for information. The atoms then move, by 1.3 amu^½ Å in mass-weighted distance, and give 0.53 eV to phonons, so the emission peaks at 0.82 eV. Of that relaxation, 0.12 eV is the correction for the cell's size, mostly for the ions' polarisation beyond it. The motion and its forces are only those within the cell. By the forces that set off that motion, the phonons' mean energy is 49 meV, and so the Huang–Rhys factor is 11. That makes the band 0.38 eV wide at half its height in the cold, and 0.44 eV at 300 K. The two states' parabolas cross 0.31 eV up, which is the classical barrier to capture without light. Any error in DD-RSH-CAM's gap passes into these energies. This capture is at the level (+3/+2), 1.10 eV above the valence-band top and 1.35 eV below the conduction-band bottom. That isn't among the levels above, since the state at a charge of +2 misses being stable by 0.05 eV where it comes nearest. In that state, with one unpaired electron and 47% of the atoms' spin on two Si, it has 2 Si at 1.70 to 1.78 Å, where C had 4 Si at 1.89 Å (of which 2 Si are now 2.57 to 2.60 Å away), and lies 0.7 Å off the site.", "The functionals r²SCAN, HSE06 and DD-RSH-CAM agree that this defect can turn positive (a donor level), and that it is stable at a charge of +3, +1 and 0. A level counts here however deep it is, and needn't dope the crystal. Further charges may be stable in each. Of the levels that can be compared, (+1/0) differs most: r²SCAN, HSE06 and DD-RSH-CAM put it 94%, 92% and 89% of the way up their gaps, and differ by 5% of the gap. These results aren't independent: each hybrid starts from r²SCAN's structures and spins and tries no other charge, and r²SCAN takes HSE06's band edges.", "Across a series of dopants on C's site in this crystal, r²SCAN, HSE06 and DD-RSH-CAM only partly agree on the trend of the levels that all three give as values. Among 7 dopants, 14 pairs of those levels have the same charges and lie at least 5% of the gap apart in some functional, and all three put 10 of these pairs in the same order. That leaves out any level that one of them doesn't settle, on which they may agree less. On whether a dopant can turn positive, negative, both or neither anywhere in the gap, they agree for 7 of the 7 whose stable charges all three give."]}, "run_times": {"this_property": ["Our DFT code, r²SCAN DFPT permittivity and Born charges with their ground state (2 atoms, 432 k-points, further k-points of its own for the field's response): 5 s on 4 vCPUs (Intel Xeon Platinum 8488C).", "Our DFT code, RPA@r²SCAN dielectric matrix at one q-point with its ground state (2 atoms, 16 k-points, 186 empty bands, 150 eV screening cutoff): 2 s on 4 vCPUs (Intel Xeon).", "Our DFT code, DD-RSH-CAM single point (2 atoms, 432 k-points): 3 s on 16 vCPUs (AMD EPYC).", "Our DFT code, DD-RSH-CAM's screened stand-in single point with band energies (2 atoms, 432 k-points, bands at 1 k-point): 5 s on 16 vCPUs (AMD EPYC).", "Our DFT code, r²SCAN single point (2 atoms, 432 k-points): 3 s on 4 vCPUs (AMD EPYC).", "Our DFT code, HSE06 single point with band energies (2 atoms, 432 k-points, bands at 1 k-point): 4 s on 16 vCPUs (AMD EPYC).", "Our DFT code, r²SCAN single point with band energies (2 atoms, 10×10×10 k-mesh, bands at 4 k-points): 3 s on 4 vCPUs (AMD EPYC).", "Our DFT code, r²SCAN DFPT Γ-point phonons, permittivity and Born charges with their ground state (2 atoms, 432 k-points, further k-points of its own for the field's response): 5 s on 4 vCPUs (AMD EPYC).", "pydefect, finite-size charge corrections, 30 runs: 2 to 3 s each on 4 vCPUs (AMD EPYC), summing to 76 s.", "Its runs, timed or not, include those on the perfect crystal, and the semilocal search for the defect's structures."]}}